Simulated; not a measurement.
{"material": "amorphous LaNbO₄ on Si", "family": "amorphous insulators on silicon, germanium and other cubic channels", "design": {"channel": "Si", "host": "Nb", "guest": "La", "share": 0.5, "nitrogen": 0}, "what": "one periodic stack of amorphous LaNbO₄ and Si(001), with two interfaces", "formula": "La18Nb18O88Si88", "method": "A stack is periodic, with two abrupt interfaces on Si(001), and has no native oxide, interlayer, hydrogen or fixed charge. The insulator has just enough extra anions to take the electrons of the faces' cut bonds. The insulator was melted and quenched between the faces by the learned potential PET-MAD, with every mass set to 25 u, under restraints that keep the channel whole, its back bonds free of anions, the anions apart and the film unpolarised. Then r²SCAN relaxed it for up to about eight steps at one k-point, with the channel's inner planes held, and lined up the two sides by the potentials at their atoms. The insulator's edges are medians over 6 cells of the glass alone, which PET-MAD quenched and r²SCAN relaxed. They are from PBE0 with 1/ε∞ of exact exchange, in one snapshot of PET-MAD's zero-point and 300 K vibrations. The channel's edges are HSE06's at r²SCAN's lattice, with the valence edge raised as spin–orbit coupling raises r²SCAN's. The code is our DFT code, but for the channel's lattice and spin–orbit shift and the glass's ε∞, which are VASP's.", "check_against_measurements": {"summary": "This method failed its check, against internal photoemission from one group on 12 channels and photoemission from seven groups on silicon. Between channels, a change in the insulator's conduction edge over the channel's valence edge was 0.68 eV off (root mean square), where 0.5 was allowed and predicting no change gives 0.70. A change of insulator was 0.69 eV off for electrons, against 0.64, and 0.87 for holes, against 0.92. Without silica, both were about twice as far off as predicting no change. Against internal photoemission, the conduction edges of insulators other than silica lay 0.5 eV too low on silicon, on average, and 0.5 eV too high on germanium. Barriers for holes were 0.7 eV too high on average, and Al₂O₃'s and HfO₂'s on silicon 0.9 to 2.3 eV too high. Nine of the alloy channels weren't compared, SiGe among them. The channel's gap, which the barrier for electrons subtracts, is unchecked, as are the density, the permittivity and the bonds.", "properties": {}}, "caveats": ["The potential feels no long-range field, and it sets where the ions near the interface end up, and so the interface's dipole. Melting eight pairs again in r²SCAN moved their mean barriers by up to 0.7 eV, and the standard errors leave that out.", "A stack has a gap if r²SCAN gives it over 0.3 eV at its one k-point. The others are averaged in, and the mean is unsound if they are the majority.", "By our own rule, a cell is partly crystallised if its cations' strongest Bragg peak is over half a perfect crystal's. Glassy ones have 0.15 to 0.4 of it, and some lie between.", "The hybrid's gaps of these glasses can miss those of real films by about 2 eV either way. Silica's is 9.9 eV against a measured 8.9 (Afanas'ev and Stesmans, 2000)."], "against_photoemission": "This very pair wasn't compared. In the check's AlLaO₃ on Si, the insulator's conduction edge over the channel's valence edge is within 0.1 eV of one group's measured value, and the barrier for holes is 0.36 eV above what follows from that group's gap of the insulator. In the check's LaLuO₃ on Si, the insulator's conduction edge over the channel's valence edge is 0.12 eV below one group's measured value, and the barrier for holes is 0.21 eV above what follows from that group's gap of the insulator. In the check's LaScO₃ on Si, the insulator's conduction edge over the channel's valence edge is 0.18 eV below one group's measured value, and the barrier for holes is within 0.1 eV of what follows from that group's gap of the insulator. This design may miss by another amount.", "this_stack": {"electron_barrier_ev": 1.222, "hole_barrier_ev": 3.023, "r2scan_gap_at_one_k_point_ev": 1.104}, "mean_of_all_stacks": {"electron_barrier_ev": 1.068, "hole_barrier_ev": 3.179, "percent_with_a_gap": 100.0}, "partly_crystallised": false, "strongest_bragg_peak_of_the_cations": 0.215, "mean_atom_of_the_channel_faces": {"bonds_to_insulator_anions": 2.0, "bonds_to_insulator_cations": 0.0, "bonds_along_the_face": 0.0, "share_with_under_four_bonds": 0.0}, "largest_force_left_ev_angstrom": 0.3, "quench_ps": 14.1, "structure_from_learned_potential": {"lattice_angstrom": [[10.88, 0.0, 0.0], [0.0, 10.88, 0.0], [0.0, 0.0, 32.625]], "sites_fractional": [["Si", 0.0464, 0.0489, 0.4196], ["Si", 0.2441, 0.2522, 0.4041], ["Si", 0.0263, 0.517, 0.4213], ["Si", 0.2289, 0.7301, 0.413], ["Si", 0.5069, 0.0248, 0.4153], ["Si", 0.7378, 0.2133, 0.4172], ["Si", 0.4497, 0.4513, 0.4189], ["Si", 0.7305, 0.7722, 0.429], ["Si", 0.1136, 0.3845, 0.3705], ["Si", 0.3783, 0.1269, 0.3693], ["Si", 0.1245, 0.8837, 0.3772], ["Si", 0.3737, 0.6151, 0.3756], ["Si", 0.6229, 0.3705, 0.3814], ["Si", 0.885, 0.1223, 0.3745], ["Si", 0.6162, 0.8743, 0.3771], ["Si", 0.8697, 0.6362, 0.386], ["Si", 0.9963, 0.2508, 0.3315], ["Si", 0.2498, 0.9973, 0.3324], ["Si", 0.9945, 0.7521, 0.3372], ["Si", 0.249, 0.5008, 0.3315], ["Si", 0.5072, 0.2551, 0.3325], ["Si", 0.7503, 0.9958, 0.3348], ["Si", 0.4983, 0.746, 0.3346], ["Si", 0.7497, 0.5047, 0.3395], ["Si", 0.125, 0.125, 0.2918], ["Si", 0.375, 0.375, 0.2918], ["Si", 0.125, 0.625, 0.2918], ["Si", 0.375, 0.875, 0.2918], ["Si", 0.625, 0.125, 0.2918], ["Si", 0.875, 0.375, 0.2918], ["Si", 0.625, 0.625, 0.2918], ["Si", 0.875, 0.875, 0.2918], ["Si", 0.0, 0.0, 0.2501], ["Si", 0.25, 0.25, 0.2501], ["Si", 0.0, 0.5, 0.2501], ["Si", 0.25, 0.75, 0.2501], ["Si", 0.5, 0.0, 0.2501], ["Si", 0.75, 0.25, 0.2501], ["Si", 0.5, 0.5, 0.2501], ["Si", 0.75, 0.75, 0.2501], ["Si", 0.125, 0.375, 0.2084], ["Si", 0.375, 0.125, 0.2084], ["Si", 0.125, 0.875, 0.2084], ["Si", 0.375, 0.625, 0.2084], ["Si", 0.625, 0.375, 0.2084], ["Si", 0.875, 0.125, 0.2084], ["Si", 0.625, 0.875, 0.2084], ["Si", 0.875, 0.625, 0.2084], ["Si", 0.0, 0.25, 0.1667], ["Si", 0.25, 0.0, 0.1667], ["Si", 0.0, 0.75, 0.1667], ["Si", 0.25, 0.5, 0.1667], ["Si", 0.5, 0.25, 0.1667], ["Si", 0.75, 0.0, 0.1667], ["Si", 0.5, 0.75, 0.1667], ["Si", 0.75, 0.5, 0.1667], ["Si", 0.125, 0.125, 0.1251], ["Si", 0.375, 0.375, 0.1251], ["Si", 0.125, 0.625, 0.1251], ["Si", 0.375, 0.875, 0.1251], ["Si", 0.625, 0.125, 0.1251], ["Si", 0.875, 0.375, 0.1251], ["Si", 0.625, 0.625, 0.1251], ["Si", 0.875, 0.875, 0.1251], ["Si", 0.9984, 0.0021, 0.0821], ["Si", 0.2457, 0.252, 0.0819], ["Si", 0.0044, 0.4959, 0.0844], ["Si", 0.2465, 0.7536, 0.0816], ["Si", 0.498, 0.0006, 0.0832], ["Si", 0.7451, 0.2576, 0.0845], ["Si", 0.4957, 0.5059, 0.0822], ["Si", 0.7483, 0.7521, 0.0823], ["Si", 0.1202, 0.3744, 0.038], ["Si", 0.3673, 0.1223, 0.0412], ["Si", 0.118, 0.8773, 0.0377], ["Si", 0.3737, 0.6307, 0.0386], ["Si", 0.6235, 0.384, 0.0413], ["Si", 0.8719, 0.1358, 0.0439], ["Si", 0.6232, 0.8789, 0.04], ["Si", 0.8803, 0.6216, 0.045], ["Si", 0.9685, 0.268, 0.996], ["Si", 0.2644, 0.9799, 0.9956], ["Si", 0.0095, 0.724, 0.9991], ["Si", 0.2251, 0.5265, 0.9984], ["Si", 0.511, 0.2386, 0.0041], ["Si", 0.7257, 0.0371, 0.004], ["Si", 0.48, 0.7776, 0.997], ["Si", 0.7767, 0.4865, 0.0021], ["O", 0.9891, 0.0134, 0.4634], ["Nb", 0.2926, 0.7809, 0.5127], ["O", 0.1433, 0.2956, 0.8745], ["O", 0.7122, 0.6874, 0.6065], ["O", 0.016, 0.2096, 0.9531], ["O", 0.4159, 0.3044, 0.7049], ["La", 0.4486, 0.069, 0.5225], ["O", 0.1128, 0.8253, 0.7914], ["O", 0.3749, 0.1756, 0.8867], ["O", 0.7904, 0.0182, 0.9605], ["La", 0.7462, 0.9688, 0.7196], ["Nb", 0.3218, 0.4328, 0.6788], ["O", 0.2671, 0.4749, 0.9538], ["O", 0.3282, 0.2758, 0.5232], ["O", 0.0955, 0.2219, 0.7446], ["La", 0.9525, 0.9627, 0.9267], ["La", 0.7585, 0.5572, 0.7207], ["O", 0.6244, 0.1164, 0.4253], ["La", 0.3763, 0.9901, 0.6366], ["O", 0.7329, 0.1158, 0.6647], ["Nb", 0.7924, 0.2733, 0.6688], ["O", 0.1393, 0.7272, 0.5313], ["O", 0.8124, 0.1011, 0.876], ["O", 0.2816, 0.791, 0.4554], ["O", 0.1323, 0.6213, 0.8371], ["O", 0.1375, 0.6204, 0.4303], ["O", 0.5433, 0.8975, 0.6851], ["O", 0.6603, 0.3754, 0.6864], ["O", 0.0249, 0.5187, 0.7416], ["O", 0.803, 0.7687, 0.6916], ["Nb", 0.842, 0.7315, 0.6368], ["O", 0.8554, 0.5445, 0.6554], ["O", 0.332, 0.3525, 0.4315], ["O", 0.3544, 0.5536, 0.718], ["O", 0.4454, 0.3005, 0.7948], ["O", 0.3856, 0.9172, 0.8104], ["O", 0.0197, 0.9723, 0.8525], ["Nb", 0.4815, 0.7449, 0.6998], ["O", 0.1239, 0.6332, 0.9859], ["La", 0.0493, 0.8886, 0.5676], ["La", 0.7276, 0.0638, 0.5897], ["O", 0.2215, 0.0659, 0.6909], ["O", 0.4835, 0.4989, 0.4643], ["O", 0.5179, 0.3108, 0.5769], ["La", 0.2473, 0.258, 0.9376], ["O", 0.9592, 0.0481, 0.7052], ["Nb", 0.5779, 0.8, 0.8977], ["O", 0.9034, 0.7416, 0.8637], ["O", 0.6268, 0.1626, 0.7447], ["O", 0.7484, 0.5755, 0.9635], ["Nb", 0.3476, 0.3142, 0.5796], ["Nb", 0.4805, 0.7764, 0.797], ["O", 0.1706, 0.3876, 0.7955], ["La", 0.2095, 0.4481, 0.5002], ["O", 0.1775, 0.8937, 0.6231], ["Nb", 0.2644, 0.2917, 0.8326], ["O", 0.6028, 0.7977, 0.8367], ["O", 0.665, 0.6158, 0.8865], ["La", 0.904, 0.3392, 0.8732], ["O", 0.7798, 0.8867, 0.4582], ["La", 0.2708, 0.6009, 0.892], ["O", 0.528, 0.0156, 0.5894], ["O", 0.4048, 0.6306, 0.8101], ["La", 0.5914, 0.172, 0.9093], ["Nb", 0.5412, 0.3039, 0.7465], ["O", 0.6695, 0.0589, 0.5174], ["La", 0.044, 0.4515, 0.6263], ["Nb", 0.8892, 0.0572, 0.8272], ["Nb", 0.9932, 0.3695, 0.7668], ["O", 0.8952, 0.4328, 0.8079], ["Nb", 0.0769, 0.1622, 0.6925], ["O", 0.9397, 0.7607, 0.9566], ["O", 0.4607, 0.28, 0.9596], ["O", 0.4051, 0.7573, 0.8851], ["O", 0.6101, 0.559, 0.5426], ["O", 0.8076, 0.1998, 0.4623], ["O", 0.8738, 0.3319, 0.7235], ["O", 0.9249, 0.528, 0.9028], ["O", 0.6508, 0.6862, 0.4603], ["O", 0.6296, 0.4424, 0.7673], ["O", 0.2477, 0.1269, 0.8156], ["La", 0.231, 0.9793, 0.761], ["O", 0.5379, 0.7379, 0.9535], ["O", 0.3992, 0.4432, 0.6281], ["O", 0.304, 0.1703, 0.6039], ["O", 0.194, 0.4192, 0.5729], ["O", 0.2166, 0.0321, 0.9515], ["O", 0.9481, 0.2048, 0.8099], ["O", 0.4786, 0.7937, 0.5176], ["O", 0.4413, 0.9971, 0.458], ["O", 0.5925, 0.7455, 0.7516], ["O", 0.8643, 0.3735, 0.9847], ["O", 0.021, 0.7008, 0.6198], ["O", 0.0231, 0.4461, 0.4645], ["O", 0.2742, 0.9326, 0.54], ["La", 0.6216, 0.4836, 0.613], ["O", 0.7706, 0.3141, 0.6139], ["Nb", 0.0575, 0.7753, 0.845], ["O", 0.3604, 0.7933, 0.7445], ["O", 0.8956, 0.0264, 0.538], ["O", 0.6823, 0.3303, 0.8745], ["O", 0.7464, 0.8256, 0.9127], ["O", 0.972, 0.2485, 0.6515], ["Nb", 0.8128, 0.6508, 0.9141], ["La", 0.5627, 0.4634, 0.8374], ["La", 0.3169, 0.9722, 0.8769], ["O", 0.1262, 0.7794, 0.7066], ["O", 0.3506, 0.6068, 0.5178], ["O", 0.179, 0.3385, 0.6734], ["O", 0.3617, 0.4209, 0.8629], ["O", 0.8044, 0.9721, 0.7881], ["O", 0.5792, 0.6193, 0.6791], ["La", 0.2019, 0.6249, 0.765], ["O", 0.3509, 0.7672, 0.6587], ["O", 0.1544, 0.1545, 0.4294], ["O", 0.8642, 0.8929, 0.6126], ["O", 0.6155, 0.135, 0.9895], ["Nb", 0.8166, 0.0375, 0.4872], ["Nb", 0.5329, 0.6324, 0.5016], ["Nb", 0.1696, 0.7445, 0.6554], ["O", 0.1542, 0.8089, 0.891], ["O", 0.3705, 0.8773, 0.9855], ["O", 0.5288, 0.9655, 0.9001], ["O", 0.195, 0.5688, 0.6563]]}, "structure_after_r2scan": {"lattice_angstrom": [[10.88, 0.0, 0.0], [0.0, 10.88, 0.0], [0.0, 0.0, 32.625]], "sites_fractional": [["Si", 0.05, 0.0484, 0.4182], ["Si", 0.2474, 0.2529, 0.4033], ["Si", 0.0311, 0.5151, 0.4214], ["Si", 0.2294, 0.7304, 0.4115], ["Si", 0.5079, 0.021, 0.4157], ["Si", 0.7393, 0.208, 0.4179], ["Si", 0.4573, 0.4465, 0.4186], ["Si", 0.734, 0.7676, 0.4293], ["Si", 0.1158, 0.3847, 0.3703], ["Si", 0.38, 0.1243, 0.3697], ["Si", 0.1259, 0.8835, 0.3759], ["Si", 0.377, 0.6134, 0.3767], ["Si", 0.6265, 0.3662, 0.3807], ["Si", 0.8865, 0.1223, 0.3745], ["Si", 0.6181, 0.8712, 0.3781], ["Si", 0.8707, 0.6323, 0.3868], ["Si", 0.9973, 0.251, 0.3314], ["Si", 0.2505, 0.9982, 0.3318], ["Si", 0.9941, 0.7508, 0.3371], ["Si", 0.2508, 0.5016, 0.3316], ["Si", 0.5071, 0.253, 0.3323], ["Si", 0.7506, 0.9948, 0.335], ["Si", 0.4993, 0.7454, 0.3347], ["Si", 0.7502, 0.504, 0.339], ["Si", 0.125, 0.125, 0.2918], ["Si", 0.375, 0.375, 0.2918], ["Si", 0.125, 0.625, 0.2918], ["Si", 0.375, 0.875, 0.2918], ["Si", 0.625, 0.125, 0.2918], ["Si", 0.875, 0.375, 0.2918], ["Si", 0.625, 0.625, 0.2918], ["Si", 0.875, 0.875, 0.2918], ["Si", 0.0, 0.0, 0.2501], ["Si", 0.25, 0.25, 0.2501], ["Si", 0.0, 0.5, 0.2501], ["Si", 0.25, 0.75, 0.2501], ["Si", 0.5, 0.0, 0.2501], ["Si", 0.75, 0.25, 0.2501], ["Si", 0.5, 0.5, 0.2501], ["Si", 0.75, 0.75, 0.2501], ["Si", 0.125, 0.375, 0.2084], ["Si", 0.375, 0.125, 0.2084], ["Si", 0.125, 0.875, 0.2084], ["Si", 0.375, 0.625, 0.2084], ["Si", 0.625, 0.375, 0.2084], ["Si", 0.875, 0.125, 0.2084], ["Si", 0.625, 0.875, 0.2084], ["Si", 0.875, 0.625, 0.2084], ["Si", 0.0, 0.25, 0.1667], ["Si", 0.25, 0.0, 0.1667], ["Si", 0.0, 0.75, 0.1667], ["Si", 0.25, 0.5, 0.1667], ["Si", 0.5, 0.25, 0.1667], ["Si", 0.75, 0.0, 0.1667], ["Si", 0.5, 0.75, 0.1667], ["Si", 0.75, 0.5, 0.1667], ["Si", 0.125, 0.125, 0.1251], ["Si", 0.375, 0.375, 0.1251], ["Si", 0.125, 0.625, 0.1251], ["Si", 0.375, 0.875, 0.1251], ["Si", 0.625, 0.125, 0.1251], ["Si", 0.875, 0.375, 0.1251], ["Si", 0.625, 0.625, 0.1251], ["Si", 0.875, 0.875, 0.1251], ["Si", 0.0004, 0.0006, 0.0823], ["Si", 0.2472, 0.2496, 0.0825], ["Si", 0.0051, 0.4945, 0.0853], ["Si", 0.2487, 0.7523, 0.0817], ["Si", 0.5011, 0.9962, 0.0819], ["Si", 0.7483, 0.2545, 0.0843], ["Si", 0.4968, 0.5055, 0.0828], ["Si", 0.7475, 0.7521, 0.0823], ["Si", 0.1218, 0.372, 0.0395], ["Si", 0.367, 0.1199, 0.0414], ["Si", 0.1197, 0.8751, 0.038], ["Si", 0.3764, 0.6296, 0.0387], ["Si", 0.6233, 0.3821, 0.0425], ["Si", 0.8773, 0.1334, 0.0431], ["Si", 0.6254, 0.8723, 0.0363], ["Si", 0.879, 0.6192, 0.0468], ["Si", 0.9723, 0.2715, 0.9961], ["Si", 0.2653, 0.9777, 0.9955], ["Si", 0.0127, 0.7161, 0.0019], ["Si", 0.2279, 0.5217, 0.0009], ["Si", 0.512, 0.2368, 0.0056], ["Si", 0.7303, 0.0359, 0.0033], ["Si", 0.4765, 0.7707, 0.993], ["Si", 0.7757, 0.4843, 0.0041], ["O", 0.9981, 0.0121, 0.4627], ["Nb", 0.2958, 0.7718, 0.5096], ["O", 0.1643, 0.2908, 0.8756], ["O", 0.745, 0.6545, 0.6068], ["O", 0.0223, 0.226, 0.9516], ["O", 0.4441, 0.2871, 0.7072], ["La", 0.4621, 0.049, 0.5252], ["O", 0.1419, 0.8004, 0.7999], ["O", 0.3853, 0.1742, 0.8858], ["O", 0.787, 0.0302, 0.9575], ["La", 0.7719, 0.9465, 0.7219], ["Nb", 0.3454, 0.4157, 0.6824], ["O", 0.274, 0.4703, 0.9564], ["O", 0.3465, 0.2573, 0.5258], ["O", 0.1223, 0.1952, 0.748], ["La", 0.9484, 0.9425, 0.9267], ["La", 0.7931, 0.5315, 0.7234], ["O", 0.6222, 0.1166, 0.4244], ["La", 0.4028, 0.9696, 0.6413], ["O", 0.7554, 0.0939, 0.6665], ["Nb", 0.8196, 0.2503, 0.6708], ["O", 0.1501, 0.7126, 0.5326], ["O", 0.8401, 0.0785, 0.8751], ["O", 0.2788, 0.7978, 0.4533], ["O", 0.1579, 0.5978, 0.8465], ["O", 0.1348, 0.6249, 0.4284], ["O", 0.5683, 0.8757, 0.6897], ["O", 0.6888, 0.352, 0.6895], ["O", 0.0532, 0.5005, 0.7446], ["O", 0.8279, 0.7464, 0.6939], ["Nb", 0.8671, 0.7103, 0.6389], ["O", 0.8813, 0.5203, 0.6585], ["O", 0.3366, 0.3517, 0.4314], ["O", 0.3805, 0.5356, 0.7215], ["O", 0.4682, 0.2823, 0.7972], ["O", 0.4061, 0.9222, 0.8092], ["O", 0.0586, 0.958, 0.8578], ["Nb", 0.509, 0.7238, 0.7071], ["O", 0.125, 0.6253, 0.9878], ["La", 0.0695, 0.8731, 0.5706], ["La", 0.7449, 0.0455, 0.5909], ["O", 0.2443, 0.0458, 0.6927], ["O", 0.5114, 0.4811, 0.4632], ["O", 0.5386, 0.2888, 0.5793], ["La", 0.2539, 0.2537, 0.9397], ["O", 0.982, 0.0319, 0.7051], ["Nb", 0.5922, 0.8036, 0.895], ["O", 0.9273, 0.7461, 0.8741], ["O", 0.6501, 0.1384, 0.7477], ["O", 0.7417, 0.5703, 0.9648], ["Nb", 0.3684, 0.294, 0.5822], ["Nb", 0.4933, 0.7709, 0.8042], ["O", 0.2, 0.3722, 0.7966], ["La", 0.2167, 0.4265, 0.5025], ["O", 0.2065, 0.8702, 0.625], ["Nb", 0.2941, 0.2755, 0.8366], ["O", 0.6343, 0.814, 0.8373], ["O", 0.6741, 0.6151, 0.8852], ["La", 0.9282, 0.32, 0.8766], ["O", 0.7896, 0.8822, 0.4573], ["La", 0.3188, 0.5945, 0.897], ["O", 0.5467, 0.993, 0.592], ["O", 0.4347, 0.6099, 0.8111], ["La", 0.608, 0.1654, 0.9132], ["Nb", 0.5671, 0.2812, 0.7492], ["O", 0.6827, 0.0467, 0.5192], ["La", 0.0672, 0.434, 0.6296], ["Nb", 0.9301, 0.0382, 0.8286], ["Nb", 0.0261, 0.3494, 0.77], ["O", 0.9227, 0.4138, 0.8094], ["Nb", 0.1013, 0.146, 0.6946], ["O", 0.9399, 0.7476, 0.9594], ["O", 0.4679, 0.2762, 0.9599], ["O", 0.4273, 0.7634, 0.8695], ["O", 0.6002, 0.5471, 0.5455], ["O", 0.8098, 0.1898, 0.4628], ["O", 0.91, 0.3092, 0.7242], ["O", 0.9219, 0.5154, 0.9036], ["O", 0.658, 0.6846, 0.4626], ["O", 0.6588, 0.4179, 0.7694], ["O", 0.2619, 0.1154, 0.8182], ["La", 0.2442, 0.9565, 0.7618], ["O", 0.5096, 0.7231, 0.9464], ["O", 0.4207, 0.4229, 0.631], ["O", 0.3269, 0.1484, 0.6059], ["O", 0.2136, 0.4004, 0.5754], ["O", 0.218, 0.0316, 0.9514], ["O", 0.9828, 0.1901, 0.8132], ["O", 0.4764, 0.7791, 0.5193], ["O", 0.4481, 0.991, 0.4592], ["O", 0.6109, 0.7356, 0.7582], ["O", 0.8637, 0.3733, 0.9861], ["O", 0.0439, 0.6837, 0.6242], ["O", 0.036, 0.4428, 0.4646], ["O", 0.2751, 0.9219, 0.5378], ["La", 0.6429, 0.4606, 0.6154], ["O", 0.792, 0.2925, 0.6162], ["Nb", 0.0867, 0.7524, 0.8534], ["O", 0.38, 0.7734, 0.7509], ["O", 0.911, 0.0095, 0.5389], ["O", 0.7048, 0.3137, 0.8771], ["O", 0.7499, 0.8195, 0.9182], ["O", 0.9991, 0.2281, 0.6514], ["Nb", 0.8181, 0.6401, 0.9167], ["La", 0.5893, 0.4486, 0.8378], ["La", 0.3219, 0.9719, 0.8754], ["O", 0.1528, 0.7674, 0.7112], ["O", 0.3521, 0.5931, 0.5072], ["O", 0.2021, 0.321, 0.6784], ["O", 0.3901, 0.4138, 0.8655], ["O", 0.8572, 0.952, 0.7874], ["O", 0.6045, 0.6002, 0.6843], ["La", 0.2307, 0.6005, 0.7721], ["O", 0.3747, 0.7492, 0.6657], ["O", 0.1563, 0.1559, 0.4282], ["O", 0.8802, 0.8715, 0.6147], ["O", 0.6178, 0.134, 0.9923], ["Nb", 0.8299, 0.0277, 0.4882], ["Nb", 0.5374, 0.6182, 0.5015], ["Nb", 0.1965, 0.7277, 0.6602], ["O", 0.1873, 0.7891, 0.8973], ["O", 0.3722, 0.8772, 0.9842], ["O", 0.5358, 0.9637, 0.9028], ["O", 0.2207, 0.5516, 0.6592]]}, "definitions": "The barrier for holes is the channel's valence edge less the insulator's, and that for electrons is the insulator's conduction edge less the channel's. By our own rule, the glass's valence edge passes over one filled level for every 20 anions, which in oxides usually puts it 0.2 to 0.7 eV under the highest, and with nitrogen can put it further. Its conduction edge passes over up to as many empty levels that are spread over fewer than ten atoms.", "run_times": ["r²SCAN and HSE06 on the channel's crystal in our DFT code (8 atoms): 26 s on 16 vCPUs (Intel Xeon).", "melt, quench and vibrations of the glass with PET-MAD, 6 runs (96 atoms): 1,830 to 2,358 s each on 4 vCPUs (AMD EPYC).", "r²SCAN relaxation of the glass in our DFT code, 6 runs (96 atoms): 200 to 916 s each on 16 vCPUs (AMD EPYC).", "levels of the glass in our DFT code, once with HSE06 and twice with dielectric-dependent PBE0, 6 runs (96 atoms): 263 to 400 s each on 16 vCPUs (AMD EPYC, Intel Xeon).", "melt and quench of the insulator on the channel with PET-MAD, 10 runs (212 atoms): 579 to 1,297 s each on 16 vCPUs (AMD EPYC, Intel Xeon).", "r²SCAN relaxation of the stack in our DFT code, 10 runs (212 atoms): 162 to 468 s each on 16 vCPUs (AMD EPYC, Intel Xeon)."]}